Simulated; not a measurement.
{"formula": "C12H14Cl2", "space_group": "P2_1/c", "property": "effective masses", "method": {"name": "r²SCAN+rVV10 without spin–orbit coupling or phonons, as the bare bands' conductivity masses, averaged over each edge's carriers at 300 K", "program": "The DFT code and BoltzTraP2 26.3.1"}, "notes": ["A carrier's mass is the harmonic mean over directions.", "The distance to the next band is the least at one k-point, among the states within 0.1 eV of the edge.", "Coordinates of k are in the reciprocal axes of the conventional cell.", "The remaining notes are on the crystal's structure and ground state.", "In a crystal of molecules, the gap in r²SCAN+rVV10 was typically 35 to 45% narrower than by G₀W₀ in our tests."], "caution": "Some of these results are doubtful; see the notes after them.", "values": {"electron_mass_mₑ": 1.4, "electron_masses_by_direction_mₑ": {"along b": 0.92, "at 4° from the normal to the ab plane": 1.4, "at 4° from a": 3.0}, "electron_density_of_states_mass_mₑ": 1.5, "effective_density_of_conduction_states_at_300_K_per_cm3": 4.5e+19, "conduction_bottom_at": "zone-boundary point k = (0.5, 0, 0)", "distance_to_the_next_conduction_band_eV": 0.3, "hole_mass_mₑ": 5.4, "hole_masses_by_direction_mₑ": {"at 18° from a": 3.7, "along b": 6.0, "at 18° from the normal to the ab plane": 8.5}, "hole_density_of_states_mass_mₑ": 7.4, "effective_density_of_valence_states_at_300_K_per_cm3": 5e+20, "valence_top_at": "near k = (0.11, 0, 0.22)", "distance_to_the_next_valence_band_eV": 0.0}, "structure": {"cell": {"a": 3.866, "b": 12.206, "c": 11.022, "beta": 100.57}, "sites": [["C", "4e", 0.0188, 0.0531, 0.0179], ["C", "4e", 0.2254, 0.0878, 0.1325], ["C", "4e", 0.278, 0.1918, 0.1731], ["C", "4e", 0.4206, 0.0107, 0.2277], ["C", "4e", 0.403, 0.5846, 0.1642], ["C", "4e", 0.5045, 0.2044, 0.2971], ["H", "4e", 0.1164, 0.6166, 0.5418], ["H", "4e", 0.1189, 0.5725, 0.145], ["H", "4e", 0.2413, 0.549, 0.7571], ["H", "4e", 0.2629, 0.7539, 0.2085], ["H", "4e", 0.3657, 0.2469, 0.3617], ["H", "4e", 0.3862, 0.0366, 0.8115], ["H", "4e", 0.5018, 0.0649, 0.4205], ["Cl", "4e", 0.1015, 0.1944, 0.5911]], "relaxed_in": "r²SCAN+rVV10", "starting_structure": "a measured one from the Crystallography Open Database"}, "ground_state": {"method": "r²SCAN+rVV10", "program": "dft", "energy_above_hull_meV_per_atom": 140, "magnetic_order": "none"}, "notes_on_the_results": {"notes": ["The remaining notes are on the crystal's structure and ground state.", "Its volume ends 10% smaller and its cell's a ends 7% shorter than in the measured structure from which it began. The calculation leaves out thermal and zero-point expansion."], "on_the_method": {"known_error": "We have no test on crystals of molecules or on bands as narrow as its holes', whose masses depend strongly on the functional, and whose real carriers often hop as small polarons."}}, "run_times": {"this_property": ["r²SCAN+rVV10 single point with band energies, 7 runs (56 atoms, 20 k-points): from 9 s (bands at 1 k-point) to 47 s (bands at 320 k-points) on 16 vCPUs, summing to 2.8 min.", "BoltzTraP2, band interpolation and Boltzmann transport (56 atoms, 4 bands, 555 irreducible k-points): 13 s on 4 vCPUs (AMD EPYC).", "Together these used 46 vCPU-minutes."]}}